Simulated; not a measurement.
{"formula": "PtSnTe", "space_group": "P2_13", "property": "orbital make-up of the electronic states", "method": {"name": "r²SCAN, with Löwdin's projections of the states", "program": "our DFT code", "known_error": "In our tests on 61 crystals, our DFT code and VASP agreed within 0.05 eV on a centre and 1 point on a share nine times in ten, but another choice of orbitals often changes a share by 10 to 60% of itself, and typically moves a centre by 0.1 eV, or by 0.3 for an early metal's d and 0.7 for a metal's p."}, "notes": ["Our DFT code projects the states on free atoms' orbitals, made orthogonal by Löwdin's method, and our own script averages over energy, so counts and shares are approximate.", "A shell's centre is the mean energy of the middle 80% of its filled states, over all its element's atoms, and its marks are the means around their 10% and 90% points. Its count includes its share of the bonds, so a formally empty shell has one too.", "Energies are from the valence-band top, and states are counted down to −12 eV, or −17 for Sn 5s, Sn 5p, Te 5s and Te 5p. A shell may have gaps between its marks, so its centre is a mean and needn't be a level. Weight in a distant band can pull a mark far out, and the centre too.", "The shares of the highest filled and the lowest empty state are means over any states that are degenerate with them. Those within 0.3 eV can differ, since a flatter band nearby can outweigh that state.", "The rest of the states lies in shells that aren't named, such as most elements' outer s, or in no orbital, as between the atoms. Most metals' empty p shells aren't projected on, so their neighbours' counts and shares take in part of that weight.", "These states are calculated without spin–orbit coupling, which would split Pt 5d, Sn 5p and Te 5p."], "caution": "The crystal's structure or ground state is in some doubt; see the notes after the results.", "structure": {"cell": {"a": 6.544}, "sites": [["Pt", "4a", 0.2533, 0.2533, 0.2533], ["Sn", "4a", 0.8761, 0.8761, 0.8761], ["Te", "4a", 0.6231, 0.6231, 0.6231]], "relaxed_in": "r²SCAN", "starting_structure": "a calculated one from the Materials Project"}, "values": {"filled_shells": {"Pt 5d": {"electrons_per_atom": 8.9, "centre_eV": -3.65, "lower_mark_eV": -5.4, "upper_mark_eV": -2.2}, "Sn 5s": {"electrons_per_atom": 1.6, "centre_eV": -7.16, "lower_mark_eV": -9.2, "upper_mark_eV": -2.8}, "Sn 5p": {"electrons_per_atom": 2.4, "centre_eV": -3.22, "lower_mark_eV": null, "upper_mark_eV": -0.7}, "Te 5s": {"electrons_per_atom": 1.8, "centre_eV": -11.79, "lower_mark_eV": -12.8, "upper_mark_eV": -5.9}, "Te 5p": {"electrons_per_atom": 4.2, "centre_eV": -3.49, "lower_mark_eV": -6.6, "upper_mark_eV": -0.8}}, "shares_within_0.3_eV_of_the_valence_band_top_percent": {"Te 5p": 49, "Sn 5p": 28, "Pt 5d": 10, "Sn 5s": 3, "Te 5s": 1, "the rest": 8}, "shares_within_0.3_eV_of_the_conduction_band_bottom_percent": {"Pt 5d": 37, "Te 5p": 27, "Sn 5s": 15, "Sn 5p": 14, "Te 5s": 4, "the rest": 4}, "shares_of_the_highest_filled_state_percent": {"Te 5p": 51, "Sn 5p": 27, "Pt 5d": 10, "Sn 5s": 2, "Te 5s": 1, "the rest": 8}, "shares_of_the_lowest_empty_state_percent": {"Pt 5d": 44, "Te 5p": 22, "Sn 5s": 17, "Sn 5p": 10, "Te 5s": 4, "the rest": 2}}, "ground_state": {"method": "r²SCAN", "program": "our DFT code", "energy_above_hull_meV_per_atom": 14, "magnetic_order": "none"}, "notes_on_the_results": {"notes": ["Part of Sn 5p lies far down, among the s bands, which pull its lower mark down to −8.3 eV, so that isn't given as a value.", "The remaining notes are on the crystal's structure and ground state.", "The crystal lies 14 meV per atom above another structure of this formula, one built by analogy in space group Pbca.", "Without spin–orbit coupling, a narrow gap in r²SCAN of a compound of Sb, Te, Hg or Tl can be too wide as well as too narrow."]}, "run_times": {"this_property": ["Our DFT code, r²SCAN single point with density of states (12 atoms, 5×5×5 k-mesh, 9×9×9 k-mesh for the density of states): 23 s on 16 vCPUs (AMD EPYC)."]}}